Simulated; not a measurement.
{"formula": "Cu2HgSiSe3S", "space_group": "Cm", "property": "band gap", "method": {"name": "HSE06, without phonons or spin–orbit coupling, but for the values that name the coupling", "program": "dft", "known_error": "In our tests on 80 compounds of Cu or Ag, HSE06 missed the measured gap by 0.35 eV on average, and was usually too narrow."}, "notes": ["The change that spin–orbit coupling makes to the gap is from HSE06 made self-consistent with it.", "The remaining notes are on the crystal's structure and ground state.", "The ground state's two gaps alone don't show whether spin–orbit coupling has inverted the bands."], "values": {"band_gap_eV": 1.08, "gap_type": "direct", "valence_top_at": "Γ", "conduction_bottom_at": "Γ", "least_direct_gap_eV": 1.08, "band_gap_with_spin_orbit_eV": 1.04, "least_direct_gap_with_spin_orbit_eV": 1.04}, "structure": {"cell": {"a": 8.024, "b": 8.051, "c": 6.667, "beta": 126.48}, "sites": [["Cu", "4b", 0, 0.2352, 0], ["Hg", "2a", 0.4994, 0, 0.4876], ["Si", "2a", 1.0001, 0, 0.4773], ["Se", "2a", 0.6431, 0, 0.2123], ["Se", "4b", 0.1288, 0.2204, 0.7509], ["S", "2a", 0.0904, 0, 0.2307]], "relaxed_in": "r²SCAN", "starting_structure": "a calculated one from the Open Quantum Materials Database"}, "ground_state": {"method": "r²SCAN", "program": "dft", "energy_above_hull_meV_per_atom": 11, "band_gap_eV": 0.37, "band_gap_with_spin_orbit_eV": 0.34, "magnetic_order": "none"}, "run_times": {"this_property": ["HSE06 single point with band energies, 2 runs (8 atoms, bands at 3 k-points): 89 s (100 k-points) and 91 s (75 k-points) on 16 vCPUs.", "HSE06+SOC single point with band energies (8 atoms, 75 k-points, bands at 1 k-point): 6.1 min on 16 vCPUs (AMD EPYC).", "Together these used 2.4 vCPU-hours."]}}